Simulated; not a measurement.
{"formula": "BaMg2AgZn", "space_group": "I4mm", "property": "optical response and colour of a metal", "method": {"name": "r²SCAN", "program": "dft", "known_error": "In our tests on 21 metals, its reflectance near 633 nm missed the measured one by 4 percentage points in the median, but by 19 to 28 in copper, TiN and AuAl₂, and in an earlier test by 38 in VN."}, "notes": ["The spectrum is that of independent particles, without local fields or spin–orbit coupling. The free electrons' damping isn't calculated, but taken as 0.1 eV. The transitions between bands are smeared by 0.1 eV, and their lifetimes, which would smooth peaks and dips, are left out.", "A reflectance is a flat surface's at normal incidence, and the colour is that of its mirror reflection in daylight. They and ε are means over polarisations. The film is free-standing and has that mean ε, and the sunlight is AM1.5G. The sphere is far smaller than the wavelength, and a value for a range is a mean over photon energy. The dip is the lowest clear local minimum from 390 to 750 nm, and its place is only rough.", "r²SCAN puts the filled d bands of Ag too high, so any transitions from them begin too low, in a true metal by some tenths of an eV.", "The lowest plasmon is taken as the first energy at which ε₁ rises through zero with an ε₂ under 2, or under 5 if that zero is sharp. The strongest peak of energy loss can lie far higher. Over 8 eV ε₁ often grazes zero, so the plasmon can be many eV wide, and another zero could have counted. Its energy hasn't been tested against measurement."], "structure": {"cell": {"a": 4.58, "c": 12.534}, "sites": [["Ba", "2a", 0, 0, 0], ["Mg", "4b", 0, 0.5, 0.2478], ["Ag", "2a", 0, 0, 0.3871], ["Zn", "2a", 0, 0, 0.6105]], "relaxed_in": "r²SCAN", "starting_structure": "a calculated one from the Open Quantum Materials Database"}, "values": {"unscreened_plasma_energy_of_free_electrons_eV": 5.02, "least_unscreened_plasma_energy_over_polarisations_eV": 4.73, "polarisation_of_plasmon_and_onset": "none, as they are those of the mean ε", "lowest_plasmon_eV": 9.05, "interband_onset_eV": null, "reflectance_percent": {"450 nm": 74, "550 nm": 69, "633 nm": 63, "650 nm": 65}, "permittivity_at_633_nm": {"ε1": -8.4, "ε2": 12}, "dip_in_reflectance": {"wavelength_nm": 620, "reflectance_percent": 63}, "interband_ε2": {"0.5 eV": 75, "0.75 eV": 52, "1 eV": 32, "1.25 eV": 23, "1.5 eV": 16, "2 eV": 13, "3 eV": 3.5, "5 eV": 2.8}, "plasmonic_quality_−ε1/ε2_at_633_nm": 0.69, "colour_CIELAB": {"L*": 86, "a*": -2, "b*": -4, "C*": 5}, "sunlight_absorbed_by_an_opaque_piece_percent": 26, "daylight_through_a_10_nm_film_percent": 31, "width_of_hyperbolic_range_eV": 0.0, "absorption_of_a_small_sphere_in_water_um2_per_um3": {"400 to 700 nm": 26, "700 to 1350 nm": 4.1}, "mean_interband_ε2_from_800_to_2500_nm": 37}, "ground_state": {"method": "r²SCAN", "program": "dft", "energy_above_hull_meV_per_atom": 27, "magnetic_order": "none"}, "notes_on_the_results": {"notes": ["The free electrons' plasma energy is 5.02 eV (5.2 across c and 4.7 along c). With the transitions between bands, the lowest plasmon lies at 9.05 eV, where the mean ε₁ rises through zero and ε₂, with the free electrons' part, is 0.74.", "The mean ε₂ of the transitions between bands is already over 1 at 0.3 eV, the lowest energy that is looked at, so no onset is given. A clear window, in which it stays under 1 just above the plasmon, is looked for only where the plasmon lies under 5 eV.", "The absorption of a small sphere of it in water has no strong, clear peak between 0.5 and 5 eV, but rises to 142 μm² per μm³ by 5 eV. The sphere's plasmon needs ε₁ near −3.5 and a small ε₂."]}, "run_times": {"this_property": ["r²SCAN single point with independent-particle optics (5 atoms, 512 k-points, 75 bands, k·p interpolation between the k-points): 59 s on 4 vCPUs (AMD EPYC)."]}}